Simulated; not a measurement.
{"step": "CH3C(CH)OH* → CH3C(C)OH* + H*", "face": "Rh(111)", "about": "Part of a network of reactions for the thermal atomic layer deposition of Rh on itself. The slab was cut from the crystal at rev-vdW-DF2's lattice (a = 3.811 Å), and is 6.6 Å thick, with its lowest 50% of atoms held. In rev-vdW-DF2's tests of this slab with Cl, CO and an adatom, a finer k-mesh than the energies' moved an energy of adsorption by up to 0.01 eV (0.6%), a wider cell (where the site was the same) by 0.04 eV (2.1%), and more held layers by 0.06 eV (3.0%), where the percentages are of those energies' mean size. The clean slab has no moment in rev-vdW-DF2, but r²SCAN+rVV10 has a magnetic state that is 3 meV an atom lower, which isn't used.", "method": "Plane-wave PAW DFT in our DFT code. rev-vdW-DF2 made the structures and vibrations, from starts that learned potentials proposed, and r²SCAN+rVV10, optB88-vdW and RPBE are single points on those structures. optB88-vdW is close kin to rev-vdW-DF2, so their agreement shows little, and RPBE has no dispersion, so it binds large fragments too weakly. A star marks what is adsorbed. Each fragment is alone in its cell on a clean face, where a film that grows is crowded and rough. Energies are electronic, with no zero-point energy unless they say so. The slab is Rh64, with its lowest 32 atoms held, in a cell of 1.01 nm² by 25 Å, with a dipole correction. Its k-mesh is 2×2 shifted for structures and 3×3 shifted for energies, which are extrapolated from a Gaussian smearing of 0.2 eV. Each energy had a search for lower electronic states. rev-vdW-DF2's also tested for a magnet, and the other methods have spin only where it found one. Wavenumbers are with the slab held still, so by the reduced mass the stretch of a bond to one of its atoms is too low, by up to about half where that atom is much the lighter. Reactants and products are each at their lowest found, and apart, from runs that aren't among those timed here. Atoms count as bonded within 1.22 times the sum of their covalent radii plus 0.1 Å, and hollows of different stacking aren't told apart.", "search": "The learned potential PET-MAD began 18 scans and 40 guesses with the bonds half made, and refined the lowest, which it also tried at 24 other places. Another learned potential climbed from 32 copies of the lowest tops. DFT tried 3 of the lowest paths, and a lower one may exist. Moves between sites and conformers are taken to be faster than the step. One calculator jumped between all these structures, which is the likely cause of any warning on its trajectory's energy.", "known_errors": ["Against 15 barriers of small molecules on Ru, Rh, Ir and NiAl, derived from measurements (three are those of functionals that match molecular beams, one of them RPBE), the mean absolute error was 0.41 eV (46% of the mean size) in rev-vdW-DF2, 0.50 (55%) in r²SCAN+rVV10, 0.35 (39%) in optB88-vdW and 0.16 (18%) in RPBE. On average rev-vdW-DF2 put the 7 from the gas 0.56 eV (77%) too low, the 5 splittings on the surface 0.29 eV (31%) too low and the 3 recombinations 0.28 eV (22%) too high. In rev-vdW-DF2, 29 differences between them of over 0.2 eV (0.87 on average) were 58% off, and 86% had the right sign. So rev-vdW-DF2 missed our pass mark (0.2 eV and 25%, with differences under 50% off and 85% right in sign). RPBE met it. Trends between faces are barely tested. No measured case had a halogen, a precursor or a large ligand, or was on Mo or a silicide.", "A random 162 steps were searched again on PET-MAD alone, about three times as hard and from another seed. In rev-vdW-DF2 its top was over 0.1 eV lower (about 14% of a typical barrier) in 24, and that much higher in 11. Only 10 of the lower ones were converged saddles that lead to the products, and those were at most 0.5 eV lower.", "As a test of the program alone, VASP made r²SCAN+rVV10 single points on the same structures for 1099 steps of smaller fragments without spin. Its barriers differed from our DFT code's by a mean 0.004 eV (0.6% of their mean size), and by at most 0.03."], "outcome": "The top is a saddle that was converged on DFT's forces, with a negative curvature along its mode. DFT relaxations from its two sides gave the structures before and after it. Those could stop at 0.05 eV/Å, so either may be a shelf and no true minimum.", "top_above_the_reactants_eV": {"rev-vdW-DF2": 0.14, "r²SCAN+rVV10": 0.2, "optB88-vdW": 0.19, "RPBE": 0.03, "range": "0.17 eV, 121% of their mean size (0.06 eV without RPBE)"}, "reaction_energy_eV": {"rev-vdW-DF2": -0.52, "r²SCAN+rVV10": -0.49, "optB88-vdW": -0.47, "RPBE": -0.66, "range": "0.19 eV, 36% of their mean size (0.05 eV without RPBE)", "signs": "agree"}, "rates": {"about": "By transition-state theory, at kT/h over the highest in free energy of the top and the two sides, with no tunnelling, diffusion or count of equivalent paths. Where two fragments meet, a constant is per site, and is to be multiplied by both coverages. The adsorbate's atoms vibrate harmonically on a rigid slab, with imaginary modes and those under 50 cm⁻¹ raised to that, which understates the entropy of what is loosely bound.", "°C": [200, 300, 400], "forward": {"rev-vdW-DF2_zero_point_change_to_the_top_eV": -0.12, "rev-vdW-DF2_prefactor_over_the_top_at_300_°C_per_s": "2.6e+13", "log10_rate_constant_per_s": {"rev-vdW-DF2": [13.0, 13.1, 13.1], "r²SCAN+rVV10": [12.5, 12.8, 12.9], "optB88-vdW": [12.6, 12.8, 13.0], "RPBE": [13.0, 13.1, 13.1], "range": [0.5, 0.3, 0.2], "range_without_RPBE": [0.5, 0.3, 0.2]}}, "backward": {"rev-vdW-DF2_zero_point_change_to_the_top_eV": -0.02, "rev-vdW-DF2_prefactor_over_the_top_at_300_°C_per_s": "6.3e+12", "log10_rate_constant_per_s": {"rev-vdW-DF2": [5.8, 7.0, 7.9], "r²SCAN+rVV10": [5.6, 6.9, 7.8], "optB88-vdW": [5.9, 7.1, 8.0], "RPBE": [4.3, 5.8, 6.8], "range": [1.6, 1.3, 1.2], "range_without_RPBE": [0.3, 0.2, 0.2]}}}, "in_rev-vdW-DF2": {"apart": {"CH3C(CH)OH*": "C to 3 Rh; C to 1 Rh; O to 1 Rh", "CH3C(C)OH*": "C to 3 Rh", "H*": "H to 3 Rh"}, "along_the_path": {"before": {"eV_against_the_top_on_the_structures_mesh": -0.09, "parting_C1–H2_Å": 1.19, "bonded": "C to 3 Rh; H to 1 Rh; C to 1 Rh"}, "top": {"eV_against_the_top_on_the_structures_mesh": 0.0, "parting_C1–H2_Å": 1.49, "bonded": "C to 3 Rh; H to 1 Rh; C to 1 Rh"}, "after": {"eV_against_the_top_on_the_structures_mesh": -0.67, "parting_C1–H2_Å": 3.17, "bonded": "C to 3 Rh; H to 3 Rh"}}, "at_the_top": {"bonds_to_the_slab_Å": {"C1–Rh(s)": [1.99, 2.02, 2.07], "H2–Rh(s)": [1.64], "C3–Rh(s)": [2.44]}, "own_bonds_Å": {"C1–C3": 1.42, "C3–C4": 1.49, "C4–H5": 1.1, "C4–H6": 1.1, "C4–H7": 1.1, "C3–O8": 1.35, "O8–H9": 0.99}, "bader_charge_e": -0.11, "bader_charges_e": {"C1": -0.33, "H2": 0.02, "C3": 0.56, "C4": 0.04, "H5": 0.05, "H6": 0.04, "H7": 0.03, "O8": -1.06, "H9": 0.54}, "work_function_eV": {"clean": 5.43, "with_it": 4.91}, "d_band_centre_of_the_bonded_atoms_when_clean_eV": -1.77, "largest_move_of_a_slab_atom_Å": 0.12, "wavenumbers_cm-1": "699i 68 82 138 179 225 285 374 437 454 540 601 630 878 987 995 1169 1278 1349 1384 1407 1444 1852 2932 3001 3035 3272", "structure_Å": "C1 0.00 0.00 1.34; H2 1.29 -0.63 1.73; C3 -0.88 -0.33 2.41; C4 -0.78 -1.55 3.27; H5 -1.77 -1.97 3.45; H6 -0.35 -1.25 4.25; H7 -0.14 -2.31 2.81; O8 -1.70 0.60 2.93; H9 -1.66 1.41 2.34; Rh(s) 1.35 -0.85 0.11; Rh(s) -0.03 1.55 0.10; Rh(s) -1.42 -0.84 0.09"}}, "run_times": ["a search for a fragment's poses with the learned potential PET-MAD (73 atoms): 161 s on 16 vCPUs (AMD EPYC).", "a search for a step's saddles with the learned potential PET-MAD (73 atoms): 450 s on 16 vCPUs (AMD EPYC).", "rev-vdW-DF2 search for a saddle and its ends in our DFT code, with the learned potential PET-MAD choosing the steps (73 atoms): 614 s on 16 vCPUs (AMD EPYC).", "rev-vdW-DF2 relaxation of a slab in our DFT code (64 atoms): 27 s on 16 vCPUs (AMD EPYC).", "rev-vdW-DF2 single point on a slab in our DFT code, with a search for lower electronic states, 3 runs (64 to 73 atoms): 18 to 290 s each on 16 vCPUs (AMD EPYC).", "r²SCAN+rVV10 single point on a slab in our DFT code, with a search for lower electronic states, 2 runs (64 to 73 atoms): 101 to 202 s each on 16 vCPUs (AMD EPYC).", "optB88-vdW single point on a slab in our DFT code, with a search for lower electronic states, 2 runs (64 to 73 atoms): 40 to 78 s each on 16 vCPUs (AMD EPYC).", "RPBE single point on a slab in our DFT code, with a search for lower electronic states, 2 runs (64 to 73 atoms): 29 to 51 s each on 16 vCPUs (AMD EPYC).", "searches for saddles and their ends with a learned potential, and not DFT (73 atoms): 15 s on one shared H100.", "rev-vdW-DF2 force constants of an adsorbate by finite differences in our DFT code, 2 runs (73 atoms): 461 to 682 s each on 16 vCPUs (AMD EPYC)."]}